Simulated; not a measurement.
{"formula": "Ti3Te4", "space_group": "P6_3/m", "property": "magnetic ground state among collinear orders", "method": {"name": "r²SCAN+rVV10", "program": "dft", "known_error": "On metals with no moment on V to Ni or in an f shell in our tests, it told rightly whether a magnet has a net moment or is an antiferromagnet in 4 of 7, gave moments to 7 of 18 that have no magnetic order, and made weak magnets' moments several times too large. Its competing phases and elements may have used any of our builds. Put on one zero, their energies agreed within 0.13 meV per atom in nine of ten, but about one magnetic run in fifty ended in another state."}, "notes": ["The moments are spins alone, and a site's is that within a sphere whose radius is about 0.4 of its atom's shortest bond.", "A label such as Te2 counts that element's sites, in the structure's order.", "The values with spin–orbit coupling rest on a further run, with no atom moved and the spins started along c. All the others leave it out."], "caution": "Some of these results are doubtful; see the notes after them.", "values": {"magnetic_order": "ferrimagnetic", "kind_of_order_is_decided_in_this_method": false, "net_moment_μB_per_formula_unit": 0.47, "magnetisation_T": 0.03, "site_moments_μB": {"Ti": [0.65, 0.6, -0.83], "Te2": [0.04, -0.04]}, "spin_polarisation_at_fermi_level_percent": -30, "with_spin_orbit": {"sizes_of_spin_moments_μB": {"Ti": {"from": 0.6, "to": 0.84}}, "net_spin_moment_μB_per_formula_unit": 0.47}, "without_it_on_the_same_k_points": {"sizes_of_spin_moments_μB": {"Ti": {"from": 0.6, "to": 0.83}}, "net_spin_moment_μB_per_formula_unit": 0.48}, "list_of_orders": [{"order": "spins opposed in 1/3 of the Ti–Ti pairs at 3.39 Å, 2/3 at 3.49 Å and 2/3 at 5.18 Å (0.2 to 0.6 μB on Ti)", "energy_meV_per_magnetic_atom": -18.3}, {"order": "the ground state's order (spins opposed in none of the Ti–Ti pairs at 3.39 Å, 2/3 at 3.49 Å and 2/3 at 5.18 Å)", "energy_meV_per_magnetic_atom": -16.4}, {"order": "spins opposed in half of the Ti–Ti pairs at 3.39 Å, 2/3 at 3.49 Å and 1/3 at 5.18 Å (0.5 μB on Ti)", "energy_meV_per_magnetic_atom": -3.3}, {"order": "no moments", "energy_meV_per_magnetic_atom": 0}]}, "structure": {"cell": {"a": 10.523, "c": 3.869}, "sites": [["Ti", "6h", 0.4909, 0.1227, 0.25], ["Te", "2c", "1/3", "2/3", 0.25], ["Te", "6h", 0.3419, 0.2915, 0.25]], "relaxed_in": "r²SCAN+rVV10", "starting_structure": "a guess, made by putting other elements into another crystal's structure, and relaxing or resizing it with learned potentials"}, "ground_state": {"method": "r²SCAN+rVV10", "program": "dft", "energy_above_hull_meV_per_atom": 12}, "notes_on_the_results": {"notes": ["By their coarse meshes of k-points, the list's energies can be several meV off.", "The polarisation is averaged over about 0.1 eV, and is negative since it favours the minority spin.", "The crystal lies 12 meV per atom above another structure of this formula, one from the Materials Project in space group C2/m.", "The magnetic order is undecided, since the lowest states are too close to rank with confidence. One of them has opposed spins and no net moment, and the values are for another. Spins are parallel out to 3.31 Å, and opposed in 2/3 of the Ti–Ti pairs at 3.56 Å and in none at 3.87 Å. Only some starts reach its moments, and DFT often gives such a metal moments that the real one lacks, so this one's may not be real.", "This is the lowest state found from 16 collinear starts. The list's distances and energies, per Ti, are from rougher runs with fewer k-points, on the structure relaxed from parallel spins. With the two compared states relaxed and with the full k-points, this state lies 29 meV per Ti below the state without moments. The order that is lowest in the list ends 1.7 meV per Ti above this one. The list leaves out further states, from +0.8 up.", "In its magnetic order, a distortion strains the crystal by up to 0.5% and shifts atoms by up to 0.02 Å, which is averaged out in the structure that is given."]}}